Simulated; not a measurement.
{"formula": "BaTiO3", "space_group": "P4mm", "property": "point defect", "of": {"defect": "Ta on Ti's site"}, "method": {"name": "HSE06 supercell at one k-point, with the atoms relaxed from where r²SCAN left them after a search in PBEsol, and corrected for its size, with r²SCAN's changes of energy in a larger supercell of 130 atoms", "program": "VASP 6.6.1, with our DFT code for the band gap and the permittivities, and pydefect 0.10.1 for the correction", "known_error": "Twenty donors' levels were 0.13 eV from measured ones on average, but the eight deeper than 0.1 eV were 0.3 off and the worst 1.2; those tests had no larger supercell and no relaxation in the hybrid."}, "notes": ["Only the nearest neighbours are listed, so longer bonds may be left out.", "A shallow level's depth isn't the hybrid's own, since the model takes its mass and permittivity from the study in r²SCAN. In such a compound of Ti, HSE06's gap may be too wide as well as too narrow, and the levels' depths err with it.", "The remaining notes are on the crystal's structure and ground state.", "The gap in r²SCAN is typically 20 to 30% too narrow, by our tests."], "caution": "Some of these results are doubtful; see the notes after them.", "structure": {"cell": {"a": 3.972, "c": 4.113}, "sites": [["Ba", "1a", 0, 0, 0], ["Ti", "1b", 0.5, 0.5, 0.4819], ["O", "1b", 0.5, 0.5, 0.0391], ["O", "2c", 0.5, 0, 0.5222]], "relaxed_in": "r²SCAN", "starting_structure": "a measured one from the Crystallography Open Database"}, "values": {"host_band_gap_eV": 3.35, "stable_charges": [1, 0], "further_charges_may_be_stable": true, "transition_levels": [{"charges": "+1/0", "above_valence_band_eV": 3.35, "below_conduction_band_eV": 0.0, "kind": "shallow donor"}]}, "ground_state": {"method": "r²SCAN", "program": "our DFT code", "energy_above_hull_meV_per_atom": 0, "magnetic_order": "none"}, "notes_on_the_results": {"notes": ["By its imaginary polar vibration the perfect crystal would distort at 0 K, and these numbers are for the undistorted form.", "Charges from +1 to −1 were calculated, in a supercell of 60 atoms whose images lie 9.8 Å apart. There, at one mean-value k-point, away from Γ, VASP relaxed nine defect structures with PBEsol, and then, with r²SCAN, the best at each charge that the defect held. A relaxation stops, often at its first step in the second functional, once it is predicted to gain under 4 meV more in the first or 8 meV in the second, and that gain is counted. One that runs out of steps may have up to 50 meV left. The size correction (after Kumagai and Oba) uses a static permittivity taken as 21 to over 200 by axis. In our DFT code's perturbation theory with r²SCAN a polar vibration is imaginary, at 129i cm⁻¹, so the crystal has no static permittivity of its own, and that vibration is taken as real and very soft.", "VASP then relaxed the perfect cell and two of the defect's structures in HSE06, on the same lattice. The perfect cell's atoms moved by up to 0.02 Å, which gained 0.09 eV, and the defect's structures were given the same moves beforehand. The valence-band top is the perfect cell's highest level, moved by r²SCAN's step from its k-point to the true top. The gap of 3.35 eV is HSE06's by our DFT code on r²SCAN's structure, plus the 0.04 eV by which relaxing widened it at the cell's k-point.", "With r²SCAN, VASP also relaxed the states that are stable or nearly so in a larger supercell, of 130 atoms whose images lie 12.6 Å apart, and corrected them likewise. That changed their energies by +0.01 eV at +1. HSE06 wasn't run in that cell, and its energies at those charges are given the same changes.", "As the Fermi level rises through the gap, the defect's charge goes from +1 to 0. (+1/0) is shallow: no deeper state of its electron was found, and a hydrogen-like model with a calculated band mass of 0.67 free-electron masses binds it by under 0.01 eV. No negative state was found to be stable in the gap.", "Counting from the valence-band top, the study from r²SCAN's energies, in HSE06's gap of 3.31 eV on r²SCAN's structure, has (+1/0) shallow, under 0.01 eV from the conduction-band bottom by a hydrogen-like model.", "At a charge of +1, it has 6 O at 1.90 to 2.16 Å, where Ti had 6 O at 1.79 to 2.32 Å.", "In HSE06 some of the charge is in a band at a charge of 0, so that state is left out.", "The defect's own relaxation in HSE06 gained 0.01 eV at +1.", "Where Ta has a partly filled d or f shell, its levels are less sure, since its starting structures and spins are r²SCAN's, and a hybrid too can misplace such a shell. At a charge of −1 the extra electrons spread widely from each of the search's usual starting structures that settled in PBEsol, whose conduction band lies too low. So four distorted starting structures were relaxed again at a k-point where that band lies 0.15 eV higher. None gave a settled structure with those electrons localised in the gap. A DX centre isn't ruled out.", "These further numbers aren't settled. A state at a charge of 0 isn't counted, since some of the charge is in a band. If it is counted, then by HSE06's own states, at +1 and 0, (+1/0) lies 0.06 eV inside the conduction band. The energy of so spread an electron depends on the cell. At its one k-point, the perfect crystal's lowest empty level lies 0.29 eV above the conduction-band bottom, and the electron gains up to 0.17 eV by exchange with itself.", "Another form of this crystal is 2 meV per atom lower, so this one may be unstable to a distortion that this supercell can't hold."]}, "run_times": {"this_property": ["Our DFT code, r²SCAN single point (5 atoms, 128 k-points): 5 s on 4 vCPUs (AMD EPYC).", "Our DFT code, HSE06 single point (5 atoms, 128 k-points): 11 s on 16 vCPUs (AMD EPYC).", "Our DFT code, r²SCAN single point with band energies (5 atoms, 250 k-points, bands at 4 k-points): 5 s on 4 vCPUs (AMD EPYC).", "Our DFT code, r²SCAN DFPT Γ-point phonons, permittivity and Born charges with their ground state (5 atoms, 250 k-points, further k-points of its own for the field's response): 31 s on 4 vCPUs (Intel Xeon).", "pydefect, finite-size charge corrections, 12 runs: 2 to 4 s each on 4 vCPUs (AMD EPYC), summing to 33 s.", "Its runs, timed or not, include those on the perfect crystal, and the semilocal search for the defect's structures."]}}